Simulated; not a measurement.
{"formula": "RbPt2Te3", "space_group": "R-3m", "property": "band gap under pressure", "method": {"name": "r²SCAN+rVV10, from cells of slightly less and more volume with the shape and atoms relaxed, at 0 K", "program": "dft", "known_error": "In our tests of r²SCAN on nine mostly stiff crystals without moments, the gap's dE/d ln V was on average 1.0 eV from the measured one and its dE/dP 7 meV per GPa, though a soft crystal's error per GPa can be many times that."}, "notes": ["The slopes leave out spin–orbit coupling, which can change them.", "The remaining notes are on the crystal's structure and ground state.", "Without spin–orbit coupling, a narrow gap in r²SCAN+rVV10 of a compound of Sb, Te, Hg or Tl can be too wide as well as too narrow.", "With spin–orbit coupling a gap in r²SCAN+rVV10 is usually too narrow, so it needn't be nearer the real one than the gap without."], "structure": {"cell": {"a": 7.946, "c": 20.178}, "sites": [["Rb", "6c", 0, 0, 0.2084], ["Pt", "3a", 0, 0, 0], ["Pt", "9e", 0.5, 0, 0], ["Te", "18h", 0.1621, 0.8379, 0.6013]], "relaxed_in": "r²SCAN+rVV10", "starting_structure": "a calculated one, made by putting other elements into a structure from the Materials Project or the Crystallography Open Database and relaxing it with the learned potential PET-OMat"}, "values": {"gap_slope_with_pressure_meV_per_GPa": -101, "gap_slope_with_log_volume_eV": 2.47, "least_direct_gap_slope_with_log_volume_eV": 2.47, "hydrostatic_bulk_modulus_GPa": 24.4}, "ground_state": {"method": "r²SCAN+rVV10", "program": "dft", "energy_above_hull_meV_per_atom": 0, "band_gap_eV": 0.66, "band_gap_with_spin_orbit_eV": 0.47, "magnetic_order": "none"}, "notes_on_the_results": {"notes": ["With 2% less and more volume (steps of 0.02 in ln V), and the shape and atoms relaxed, the pressure changes by +0.52 and −0.45 GPa, which is a bulk modulus of 24.4 GPa. Each 1% of volume changes a by 0.11% and c by 0.79%.", "The r²SCAN+rVV10 gap changes by −52 meV when squeezed and by +47 meV when stretched, so dE/d ln V is 2.47 eV and dE/dP is −101.2 meV per GPa.", "The gap stays direct, so the least direct gap has nearly the same slope."]}, "run_times": {"this_property": ["r²SCAN+rVV10 relaxation in a fixed cell, 5 runs (12 atoms, 5×5×5 k-mesh): from 6 s (2 steps) to 22 s (3 steps) on 16 vCPUs, summing to 59 s.", "r²SCAN+rVV10 single point with band energies, 3 runs (12 atoms, 4×4×4 k-mesh, bands at 15 k-points): 16 to 19 s each on 4 vCPUs (Intel Xeon), summing to 54 s.", "Together these used 19 vCPU-minutes."]}}